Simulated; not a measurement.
{"formula": "Ca3Ga3SbSi2O14", "space_group": "P321", "property": "Bader charges", "method": {"name": "r²SCAN, with Bader's analysis of the density", "program": "our DFT code", "known_error": "In our tests on over 100 crystals, our DFT code's and VASP's mean charges of an element differed by 0.01 e in the median, and by about 0.3 e at most, in perchlorates, where our DFT code's match a calculation with all the electrons."}, "notes": ["Sites are numbered by element in the order of the structure's list, and are given only where an element's atoms differ by 0.05 e or more.", "A Bader charge is not an oxidation state: in a salt it's usually smaller, and in an alloy it also counts how the atoms share the space.", "Our own script averages the atoms' charges, and gives any maximum of the density on a bond between two like atoms of a non-metal or metalloid to those atoms.", "The values leave out spin–orbit coupling.", "The remaining notes are on the crystal's structure and ground state.", "The gap in r²SCAN is typically 20 to 30% too narrow, by our tests."], "values": {"mean_charges_e": {"Ca": 1.67, "Ga": 1.98, "Sb": 3.09, "Si": 3.3, "O": -1.47}, "charges_of_unlike_sites_e": {"O1": -1.64, "O2": -1.33, "O3": -1.56}, "mean_basin_volumes_Å3": {"Ca": 12.5, "Ga": 7.9, "Sb": 8.8, "Si": 2.9, "O": 14.9}}, "structure": {"cell": {"a": 8.099, "c": 4.994}, "sites": [["Ca", "3e", 0.4265, 0, 0], ["Ga", "3f", 0.7467, 0, 0.5], ["Sb", "1a", 0, 0, 0], ["Si", "2d", "1/3", "2/3", 0.4512], ["O", "2d", "1/3", "2/3", 0.7712], ["O", "6g", 0.0857, 0.2256, 0.7661], ["O", "6g", 0.156, 0.68, 0.3128]], "relaxed_in": "r²SCAN", "starting_structure": "a calculated one from the Materials Cloud three-dimensional crystals database, as copied in the data set Massive Atomic Diversity"}, "ground_state": {"method": "r²SCAN", "program": "our DFT code", "energy_above_hull_meV_per_atom": 0, "magnetic_order": "none"}, "run_times": {"this_property": ["Our DFT code, r²SCAN single point with Bader charges (23 atoms, 180 k-points): 30 s on 4 vCPUs (AMD EPYC)."]}}